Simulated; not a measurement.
{"fragment": "C2H2", "formula": "C2H2", "covered_by": "Al*, 12 in the cell, or 12.8 a nm²", "face": "NiAl(110)", "about": "Part of a network of reactions for the thermal atomic layer deposition of NiAl on itself. The slab was cut from the crystal at rev-vdW-DF2's lattice (a = 2.881 Å), and is 6.2 Å thick, with its lowest 50% of atoms held and Al and Ni outermost. In rev-vdW-DF2 it had the lowest surface energy of 8 endings of 5 low-index faces that aren't polar, each in its smallest cell, at chemical potentials midway between those of the film's equilibria with its two neighbouring solids. In rev-vdW-DF2's tests of this slab with Cl, CO and an adatom, a finer k-mesh than the energies' moved an energy of adsorption by up to 0.02 eV (1.2%), a wider cell (where the site was the same) by 0.01 eV (1.1%), and more held layers by 0.04 eV (2.9%), where the percentages are of those energies' mean size.", "method": "Plane-wave PAW DFT in our DFT code. rev-vdW-DF2 made the structures and vibrations, from starts that learned potentials proposed, and r²SCAN+rVV10, optB88-vdW and RPBE are single points on those structures. optB88-vdW is close kin to rev-vdW-DF2, so their agreement shows little. RPBE has no dispersion, so it binds large fragments too weakly, to the slab and to each other. A star marks what is adsorbed. Energies are electronic, with no zero-point energy unless they say so. PET-MAD ran with D3 dispersion. The slab is Al32Ni32, with its lowest 32 atoms held, in a cell of 0.94 nm² by 25 Å, with a dipole correction. Its k-mesh is 2×2 shifted for structures and 3×3 for energies, which are extrapolated from a Gaussian smearing of 0.2 eV. Each energy had a search for lower electronic states. rev-vdW-DF2's also tested for a magnet, and the other methods have spin only where it found one. In a bond or a structure the slab's atoms are marked (s) and the layer's (l), and z is from the slab's highest atom under the layer alone. Atoms count as bonded within 1.22 times the sum of their covalent radii plus 0.1 Å, and hollows of different stacking aren't told apart. Wavenumbers are with the slab held still, so by the reduced mass the stretch of a bond to one of its atoms is too low, by up to about half where that atom is much the lighter. The layer is held still too, so the stretch of a heavy atom's bond to one of its light atoms can be several times too low. The layer serves as the surface. Its atoms stay near their places in the lowest arrangement found in which all touch the slab, and none of the slab's moves by over about 1.8 Å. Each energy is taken against that layer alone. Whatever the equation names is added to the whole layer. Whether such a layer would form, or last at a process's temperature, isn't tested here.", "the_layer_alone_in_rev-vdW-DF2": {"copies_by_their_bonds": {"Al to 2 Al and 2 Ni": 8, "Al to 2 Al": 4}, "contacts_of_bonding_length_between_copies": {"Al–Al": 24}}, "known_errors": ["Against 9 binding energies of H, O and small molecules on Ru, Rh and Ir, derived from measurements, the mean absolute error was 0.33 eV (29% of the mean size) in rev-vdW-DF2, 0.49 (43%) in r²SCAN+rVV10, 0.33 (29%) in optB88-vdW and 0.29 (25%) in RPBE. In rev-vdW-DF2, all of them were too strong. RPBE's error is mostly that of NH₃ and two alkanes, which it binds too weakly or not at all. In rev-vdW-DF2, 7 differences between them of over 0.2 eV (0.61 on average) were 25% off, and 100% had the right sign. So rev-vdW-DF2 missed our pass mark (0.2 eV and 25%, with differences under 50% off and 85% right in sign). Trends between faces are barely tested. No measured case had a halogen, a precursor or a large ligand, or was on Mo or a compound.", "That check is of clean faces. Among spectators only two values were checked, water's binding among O on Ru and CO's barrier to burning among O on Rh (with 0.44 of a layer, against the measured 0.5), and the mean absolute error was 0.18 eV (20% of the mean size) in rev-vdW-DF2, 0.33 (37%) in r²SCAN+rVV10, 0.18 (21%) in optB88-vdW and 0.27 (30%) in RPBE. These are too few for a pass.", "A lower arrangement may exist. A fragment that is no step's reactant has seldom had such a start.", "Of 161 random states and tops on covered faces, a search twice as long from another seed found one lower by over 0.1 eV for 29 (18%), by 1.12 eV at most, and only a higher one for 25. It found one for 1 of the 2 that had none.", "In 14 random cases with no spin in the narrower cells, VASP's r²SCAN+rVV10 gave the saddles' heights over their two ends within 0.008 eV of this program's on average (1.0% of their mean size), and 0.04 eV at worst."], "search": "The learned potential PET-MAD relaxed 40 starts, and then 16 changes to the lowest. Another learned potential relaxed the lowest again, with more starts. DFT relaxed 4 of the proposed structures.", "reaction": "C2H2(g) → C2H2*", "its_energy_eV": {"covered": {"rev-vdW-DF2": -1.95, "r²SCAN+rVV10": -2.2, "optB88-vdW": -1.92, "RPBE": -1.38, "range": "0.82 eV, 44% of their mean size (0.28 eV without RPBE)", "signs": "agree"}, "clean": {"rev-vdW-DF2": -2.15, "r²SCAN+rVV10": -2.46, "optB88-vdW": -2.06, "RPBE": -1.46}}, "rise_from_the_clean_face_eV": {"rev-vdW-DF2": 0.2, "r²SCAN+rVV10": 0.25, "optB88-vdW": 0.15, "RPBE": 0.08, "range": "0.17 eV, 100% of their mean size (0.10 eV without RPBE)", "signs": "agree"}, "in_rev-vdW-DF2": {"bonded": "C to 3 Al (×2)", "bonded_on_the_clean_face": "C to 1 Al and 2 Ni (×2)", "bonds_to_the_slab_Å": {"C1–Al(l)": [1.99, 2.24, 2.24], "C3–Al(l)": [1.99, 2.24, 2.24]}, "own_bonds_Å": {"C1–H2": 1.1, "C1–C3": 1.46, "C3–H4": 1.1}, "bader_charge_e": "not given, as its basins were doubtful", "work_function_eV": {"the_layer_alone": 4.4, "with_it": 4.04}, "wavenumbers_cm-1": "156 225 322 427 548 744 850 1000 1073 1190 2984 2999", "structure_Å": "C1 0.00 0.00 3.61; H2 -0.29 -0.41 4.59; C3 0.84 1.19 3.61; H4 1.13 1.60 4.59; Al(l) -1.06 1.64 2.52; Al(l) -0.66 -0.93 1.97; Al(l) 1.90 -0.45 2.52; Al(l) 1.50 2.12 1.97"}, "run_times": ["a search for a fragment's layers with the learned potential PET-MAD (84 atoms): 852 s on 16 vCPUs (AMD EPYC).", "anneals by molecular dynamics, and relaxations with a learned potential, and not DFT (76 atoms): 113 s on one shared H100.", "relaxations with a learned potential, and not DFT, 2 runs (76 to 80 atoms): 1 to 16 s each on one shared H100.", "rev-vdW-DF2 relaxation of a slab in our DFT code, 9 runs (76 to 80 atoms): 21 to 118 s each on 16 vCPUs (AMD EPYC, Intel Xeon).", "rev-vdW-DF2 single point on a slab in our DFT code, with a search for lower electronic states, 4 runs (76 to 80 atoms): 26 to 180 s each on 16 vCPUs (AMD EPYC).", "a search for a fragment's poses with the learned potential PET-MAD (80 atoms): 309 s on 16 vCPUs (Intel Xeon).", "r²SCAN+rVV10 single point on a slab in our DFT code, with a search for lower electronic states, 2 runs (76 to 80 atoms): 92 to 98 s each on 16 vCPUs (AMD EPYC).", "optB88-vdW single point on a slab in our DFT code, with a search for lower electronic states, 2 runs (76 to 80 atoms): 42 to 43 s each on 16 vCPUs (AMD EPYC, Intel Xeon).", "RPBE single point on a slab in our DFT code, with a search for lower electronic states, 2 runs (76 to 80 atoms): 23 to 32 s each on 16 vCPUs (AMD EPYC, Intel Xeon).", "rev-vdW-DF2 force constants of an adsorbate by finite differences in our DFT code (80 atoms): 245 s on 16 vCPUs (AMD EPYC)."]}